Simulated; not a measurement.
{"formula": "PrFe4P12", "space_group": "Im-3", "property": "relaxed structure and ground state", "method": {"name": "AM05", "program": "VASP 6.6.1", "in_general": "The crystal is relaxed with density functional theory in VASP, a plane-wave PAW code, using AM05, a GGA functional, with spin. DFT starts from a learned potential's guess (PET-MAD or PET-OMat) where that lies near the starting structure, and from the starting structure too where the guess goes far. A few collinear magnetic orders are tried wherever a moment survives, and the relaxation keeps the starting symmetry unless such an order lowers it. All this is at 0 K, for perfectly ordered crystals, without zero-point energy, spin–orbit coupling, a Hubbard U or long-range dispersion forces. VASP gives the energies, forces and stresses, and our own optimiser moves the atoms and the cell, with the stress corrected for the finite cutoff.", "caveats": ["Holding 4f in the core can leave false steps in formation energy against La and Lu, which keep it in the valence. We haven't measured them in AM05. A frozen 4f shell overstates the lanthanides' contraction. In our r²SCAN tests against measured cells, insulators' volumes were typically 2% too large with Pr or Nd and 1 to 2% too small with Dy to Tm, against 0.5% too large with Y, La or Lu.", "Our PAW files hold the 4f electrons of Pr in the core, as those of a trivalent ion, so its 4f moments and levels are left out unless a method treats that shell by name."]}, "notes": ["Pr is calculated as trivalent, with its 4f electrons held in the core, so their moment and levels are left out.", "Holding 4f in the core can leave false steps in formation energy against La and Lu, which keep it in the valence. We haven't measured them in AM05. A frozen 4f shell overstates the lanthanides' contraction. In our r²SCAN tests against measured cells, insulators' volumes were typically 2% too large with Pr or Nd and 1 to 2% too small with Dy to Tm, against 0.5% too large with Y, La or Lu."], "structure": {"cell": {"a": 7.714}, "sites": [["Pr", "2a", 0, 0, 0], ["Fe", "8c", 0.25, 0.25, 0.25], ["P", "24g", 0, 0.1533, 0.3528]], "relaxed_in": "AM05", "starting_structure": "a measured one from the Crystallography Open Database", "before_relaxation": {"space_group": "Im-3", "cell": {"a": 7.813}, "sites": [["Pr", "2a", 0, 0, 0], ["Fe", "8c", 0.25, 0.25, 0.25], ["P", "24g", 0, 0.1508, 0.3521]]}}, "values": {"volume_Å3_per_atom": 13.5, "density_g_per_cm3": 5.32, "formation_energy_eV_per_atom": -0.735, "band_gap_eV": 0.0, "magnetic_order_without_4f_moments": "none"}, "measured": ["Measured at an unlisted temperature: a = 7.813 Å (Journal of Alloys and Compounds 323, 516, 2001; COD 1526596). The relaxed volume is 3.8% smaller. In the measured cell, the relaxed fractional coordinates put every atom within 0.02 Å of its measured place."], "notes_on_the_results": {"notes": ["Relaxed PrFe₄P₁₂: space group Im-3, 17 atoms in the primitive cell, 13.50 Å³ per atom, 5.32 g/cm³", "Neighbours: Pr has 12 P at 2.97 Å and 8 Fe at 3.34 Å [distorted PrP₁₂ icosahedron]. Fe has 6 P at 2.21 Å and 2 Pr at 3.34 Å [FeP₆ octahedron, angles 82 to 98°]. P has 2 Fe at 2.21 Å, 2 P at 2.27 and 2.37 Å and 1 Pr at 2.97 Å. The shortest Fe–Fe distance is 3.86 Å.", "Formation energy: −0.735 eV per atom, from double hcp Pr (space group P6_3/mmc), hcp Fe (space group P6_3/mmc, antiferromagnetic in AM05, unlike the real metal; AM05 puts this form 46 meV per atom lower than bcc Fe) and black P (space group Cmce; measured enthalpies start from red P or else from white P, which lies higher).", "Magnetism: no moments. No lower state came from starting with parallel or opposed spins. Pr's 4f moment is left out, since its 4f electrons are held in the core.", "Band gap (AM05): none, so it is a metal. The density of states at the Fermi level, averaged over about 0.1 eV, is 0.36 per eV per atom."]}, "run_times": {"this_calculation": ["VASP, AM05 single point, 9 runs: from 48 s (17 atoms, 5×5×5 k-mesh, light settings) to 5.5 min (34 atoms, 54 k-points, spin-polarised, light settings) on 32 vCPUs, summing to 18 min.", "The learned potential PET-OMat, finite-difference Hessian to precondition DFT's relaxation (17 atoms): 8 s on 4 vCPUs (Intel Xeon).", "VASP, AM05 relaxation (17 atoms, 5×5×5 k-mesh, 3 steps): 1.8 min on 32 vCPUs (AMD EPYC).", "VASP, AM05 single point with band energies (17 atoms, 6×6×6 k-mesh, bands at 35 k-points): 1.9 min on 32 vCPUs (AMD EPYC).", "Together these used 12 vCPU-hours."]}}